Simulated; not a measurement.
{"formula": "Hf2RhIrAs2", "space_group": "Pm", "property": "point defect", "of": {"defect": "Si on As's site", "site": ["As", "1b", 0.6249, 0.5, 0.3752]}, "method": {"name": "r²SCAN supercell at one k-point, searched from several starting structures in PBEsol, corrected for its size, and set against HSE06's band edges", "program": "VASP 6.6.1, with our DFT code for the band edges and the permittivity, and pydefect 0.10.1 for the correction", "known_error": "Twenty-four acceptors' levels were 0.26 eV from measured ones on average, and mostly too deep; formation energies were 0.5 eV off for Schottky and Frenkel pairs, nearly all in halides, and a like calculation of neutral oxygen vacancies was 0.8 eV off."}, "notes": ["This method can miss carriers that trap themselves on low-spin Co in its oxides, so it may miss one on Ir and Rh here, and a shallow level may in truth be deep.", "Only the nearest neighbours are listed, so longer bonds may be left out.", "The remaining notes are on the crystal's structure and ground state.", "The ground state's band edges weren't searched for again with spin–orbit coupling, so its gap with that may be too wide. The ground state's two gaps alone don't show whether spin–orbit coupling has inverted the bands."], "caution": "The crystal's structure or ground state is in some doubt; see the notes after the results.", "structure": {"cell": {"a": 7.436, "b": 4.293, "c": 14.236, "beta": 100.03}, "sites": [["Hf", "1a", 0, 0, 0], ["Hf", "1a", 0.2478, 0, 0.7499], ["Hf", "1a", 0.4981, 0, 0.5008], ["Hf", "1a", 0.7495, 0, 0.2484], ["Hf", "1b", 0.0023, 0.5, 0.5011], ["Hf", "1b", 0.2491, 0.5, 0.2484], ["Hf", "1b", 0.5, 0.5, 0.0011], ["Hf", "1b", 0.7522, 0.5, 0.7512], ["Rh", "1a", 0.1869, 0, 0.5631], ["Rh", "1a", 0.6876, 0, 0.0611], ["Rh", "1a", 0.9374, 0, 0.8135], ["Rh", "1b", 0.1862, 0.5, 0.0614], ["Ir", "1a", 0.4377, 0, 0.3128], ["Ir", "1b", 0.438, 0.5, 0.8132], ["Ir", "1b", 0.6882, 0.5, 0.5628], ["Ir", "1b", 0.9372, 0.5, 0.3131], ["As", "1a", 0.125, 0, 0.3754], ["As", "1a", 0.3744, 0, 0.124], ["As", "1a", 0.6254, 0, 0.8753], ["As", "1a", 0.8756, 0, 0.6258], ["As", "1b", 0.1244, 0.5, 0.8752], ["As", "1b", 0.3746, 0.5, 0.6255], ["As", "1b", 0.6249, 0.5, 0.3752], ["As", "1b", 0.8745, 0.5, 0.1241]], "relaxed_in": "r²SCAN", "starting_structure": "a calculated one from the Open Quantum Materials Database"}, "values": {"host_band_gap_eV": 0.56, "stable_charges": [0, -1], "transition_levels": [{"charges": "0/-1", "above_valence_band_eV": 0.01, "below_conduction_band_eV": 0.55, "kind": "shallow acceptor"}], "formation_energy_with_fermi_level_at_valence_band_top_eV": {"0": 0.82, "-1": 0.83}, "formation_energy_with_fermi_level_in_mid_gap_eV": 0.55, "growth_for_these_energies": {"favours_the_defect": "most", "chemical_potentials_from_elements_at_0_K_eV": {"Si": -0.96, "As": -0.48}, "in_equilibrium_with": ["solid HfIrAs (structure by analogy)", "solid HfIrSi (structure by analogy)"]}}, "ground_state": {"method": "r²SCAN", "program": "our DFT code", "energy_above_hull_meV_per_atom": 0, "magnetic_order": "none"}, "notes_on_the_results": {"notes": ["Charges from +1 to −1 were calculated, in a supercell of 96 atoms whose images lie 11.4 Å apart. There, at one mean-value k-point, away from Γ, VASP relaxed nine defect structures with PBEsol, and then, with r²SCAN, the best at each charge that the defect held. A relaxation stops, often at its first step in the second functional, once it is predicted to gain under 4 meV more in the first or 8 meV in the second, and that gain is counted. One that runs out of steps may have up to 50 meV left. The size correction (after Kumagai and Oba) uses a static permittivity of 20, from our DFT code's perturbation theory with r²SCAN. That functional gives this crystal a direct gap of only 0.24 eV, so the permittivity is a rough one, from a coarse k-mesh that avoids the points of high symmetry. Of three sites it is on the one that is lowest at a charge of −1, by 0.23 and 0.33 eV in PBEsol. Its other charges were started only there, and on another site its levels may differ. Of the eight sites that As has, only three were calculated.", "Aligned by the mean electrostatic potential, HSE06's valence-band top lies 0.16 eV below r²SCAN's, and its conduction-band bottom 0.18 eV above r²SCAN's, whose gap is 0.22 eV with the supercell's settings. These values leave out spin–orbit coupling, which narrows the ground state's gap by 0.08 eV. Unless it is said below, a deep level stays put while those edges move, so its depth changes by that edge's shift.", "The level (0/−1) is shallow: no deeper state of its hole was found by a search that began in PBEsol, and a hydrogen-like model with a calculated band mass of 0.41 free-electron masses binds it by roughly 0.014 eV.", "At a charge of −1, it has 4 Ir at 2.60 Å and 6 Hf at 3.02 Å, where As had 4 Ir at 2.63 Å and 6 Hf at 3.05 Å.", "The remaining notes are on the crystal's structure and ground state.", "In r²SCAN, a gap as narrow as this crystal's is often half the real one, or less."]}, "run_times": {"this_property": ["Our DFT code, r²SCAN single point (24 atoms, 24 k-points): 35 s on 4 vCPUs (AMD EPYC).", "Our DFT code, HSE06 single point with band energies, 2 runs (24 atoms, 40 k-points): 13 min (bands at 5 k-points) and 13 min (bands at 2 k-points) on 32 vCPUs (AMD EPYC).", "Our DFT code, r²SCAN single point with band energies (24 atoms, 40 k-points, bands at 4 k-points): 55 s on 4 vCPUs (AMD EPYC).", "Our DFT code, r²SCAN DFPT permittivity and Born charges with their ground state (24 atoms, 18 k-points): 15 min on 16 vCPUs (AMD EPYC).", "Our DFT code, r²SCAN DFPT Γ-point phonons with their ground state (24 atoms, 18 k-points): 3.0 h on 16 vCPUs (AMD EPYC).", "pydefect, finite-size charge corrections, 8 runs: 3 s each on 4 vCPUs (AMD EPYC), summing to 24 s.", "Its runs, timed or not, include those on the perfect crystal, and any on an element, but not those behind its hull of competing phases."]}}